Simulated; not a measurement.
{"formula": "MnCo5Ga2", "space_group": "I4/mmm", "property": "orbital make-up of the electronic states", "method": {"name": "r²SCAN, with Löwdin's projections of the states", "program": "our DFT code", "known_error": "In our tests on 61 crystals, our DFT code and VASP agreed within 0.05 eV on a centre and 1 point on a share nine times in ten, but another choice of orbitals often changes a share by 10 to 60% of itself, and typically moves a centre by 0.1 eV, or by 0.3 for an early metal's d and 0.7 for a metal's p."}, "notes": ["Our DFT code projects the states on free atoms' orbitals, made orthogonal by Löwdin's method, and our own script averages over energy, so counts and shares are approximate.", "A shell's centre is the mean energy of the middle 80% of its filled states, over all its element's atoms, and its marks are the means around their 10% and 90% points. Its count includes its share of the bonds, so a formally empty shell has one too.", "Energies are from the Fermi level, and states are counted down to −12 eV, or −17 for Ga 4s and Ga 4p. A shell may have gaps between its marks, so its centre is a mean and needn't be a level. Weight in a distant band can pull a mark far out, and the centre too.", "Densities of states are of both spins, and are converged to about 5%, except beside narrow peaks and in dips. Those at the Fermi level are averaged over about 0.1 eV, so beside a steep edge they take in its tail.", "The rest of the states lies in shells that aren't named, such as most elements' outer s, or in no orbital, as between the atoms. Most metals' empty p shells aren't projected on, so their neighbours' counts and shares take in part of that weight.", "The remaining notes are on the crystal's structure and ground state.", "r²SCAN puts the magnetic metals Cr, Fe and Co too low in energy beside many of their compounds, so one that has been made can seem unstable, most of all where that element is among its competing phases.", "r²SCAN can give a metal moments that are too large, or that the real one lacks, and can choose the wrong order."], "values": {"filled_shells": {"Mn 3d": {"electrons_per_atom": 5.7, "centre_eV": -2.36, "lower_mark_eV": -4.5, "upper_mark_eV": -0.9}, "Co 3d": {"electrons_per_atom": 7.8, "centre_eV": -2.44, "lower_mark_eV": -4.7, "upper_mark_eV": -0.7}, "Ga 4s": {"electrons_per_atom": 1.1, "centre_eV": -7.65, "lower_mark_eV": -10.6, "upper_mark_eV": -3.8}, "Ga 4p": {"electrons_per_atom": 2.6, "centre_eV": -4.36, "lower_mark_eV": -8.5, "upper_mark_eV": -1.4}}, "states_at_the_fermi_level_per_eV_per_atom": 0.27, "mean_states_per_eV_per_atom_in_ranges_from_the_fermi_level": {"−1.5 to 0 eV": 1.16, "−0.3 to 0 eV": 0.41, "0 to 0.3 eV": 0.28, "0 to 1.5 eV": 0.6}, "shares_at_the_fermi_level_percent": {"Co 3d": 54, "Ga 4p": 14, "Mn 3d": 13, "Ga 4s": 3, "the rest": 17}, "states_at_the_fermi_level_per_eV_per_atom_of_its_element": {"Mn 3d": 0.27, "Co 3d": 0.23, "Ga 4s": 0.029, "Ga 4p": 0.15}}, "structure": {"cell": {"a": 4.063, "c": 11.256}, "sites": [["Mn", "2a", 0, 0, 0], ["Co", "2b", 0, 0, 0.5], ["Co", "8g", 0, 0.5, 0.1212], ["Ga", "4e", 0, 0, 0.2492]], "relaxed_in": "r²SCAN", "starting_structure": "a calculated one from the Alexandria database"}, "ground_state": {"method": "r²SCAN", "program": "our DFT code", "energy_above_hull_meV_per_atom": 28, "magnetic_order": "ferromagnetic"}, "notes_on_the_results": {"notes": ["Within 1.5 eV of the Fermi level the density of states, per eV and atom and averaged over about 0.1 eV, is highest (1.70) at −1.40 eV. Within 1.5 eV of the Fermi level it is lowest (0.21) at +1.30 eV."]}, "run_times": {"this_property": ["Our DFT code, r²SCAN single point with density of states (8 atoms, 9×9×9 k-mesh, 17×17×17 k-mesh for the density of states, spin-polarised): 39 s on 16 vCPUs (AMD EPYC)."]}}